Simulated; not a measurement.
{"formula": "C16H8O10V2", "space_group": "I4_122", "property": "band gap and magnetic moments under pressure", "method": {"name": "r²SCAN+rVV10, from cells of slightly less and more volume with the shape and atoms relaxed, at 0 K", "program": "dft", "known_error": "In our tests of r²SCAN on nine mostly stiff crystals without moments, the gap's dE/d ln V was on average 1.0 eV from the measured one and its dE/dP 7 meV per GPa, though a soft crystal's error per GPa can be many times that, and those tests say nothing of a magnet's slopes."}, "notes": ["The remaining notes are on the crystal's structure and ground state.", "Without a U, the gap in r²SCAN+rVV10 of a compound with moments on an open d shell can be several times too narrow.", "r²SCAN+rVV10 can choose the wrong magnetic order, or give one to a crystal that really has none."], "caution": "Some of these results are doubtful; see the notes after them.", "structure": {"cell": {"a": 15.106, "c": 12.076}, "sites": [["V", "8e", 0.1896, 0.8104, 0], ["H", "8c", 0, 0, 0.1165], ["H", "8f", 0.6874, 0.25, 0.125], ["H", "16g", 0.0664, 0.6258, 0.8276], ["C", "8c", 0, 0, 0.2061], ["C", "8c", 0, 0, 0.439], ["C", "16g", 0.0382, 0.5695, 0.8703], ["C", "16g", 0.0403, 0.5684, 0.9856], ["C", "16g", 0.0886, 0.64, 0.0449], ["O", "8f", 0.7512, 0.25, 0.125], ["O", "16g", 0.103, 0.7108, -0.0078], ["O", "16g", 0.1138, 0.6234, 0.1423]], "relaxed_in": "r²SCAN+rVV10", "starting_structure": "a measured one from the Crystallography Open Database"}, "values": {"gap_slope_with_pressure_meV_per_GPa": -30.4, "gap_slope_with_log_volume_eV": 1.22, "least_direct_gap_slope_with_log_volume_eV": 1.11, "log_moment_slope_with_log_volume": 0.07, "hydrostatic_bulk_modulus_GPa": 40.2}, "ground_state": {"method": "r²SCAN+rVV10", "program": "dft", "energy_above_hull_meV_per_atom": 175, "band_gap_eV": 1.01, "magnetic_order": "antiferromagnetic"}, "notes_on_the_results": {"notes": ["With 2% less and more volume (steps of 0.02 in ln V), and the shape and atoms relaxed, in the same magnetic order, the pressure changes by +0.83 and −0.78 GPa, which is a bulk modulus of 40.2 GPa. Each 1% of volume changes a by 0.40% and c by 0.19%.", "The r²SCAN+rVV10 gap changes by −25 meV when squeezed and by +24 meV when stretched, so dE/d ln V is 1.22 eV and dE/dP is −30.4 meV per GPa.", "The least direct gap changes by −23 meV when squeezed and by +22 meV when stretched, so its dE/d ln V is 1.11 eV and its dE/dP is −27.7 meV per GPa.", "The integral of the spin density's size, which is 0.11 μB per atom, changes by −0.10% when squeezed and by +0.19% when stretched, so d ln m/d ln V is 0.07.", "Its elastic constants didn't settle whether the structure is mechanically stable, and these results are for it with its symmetry kept."]}, "run_times": {"this_property": ["r²SCAN+rVV10 relaxation in a fixed cell, 5 runs (72 atoms, 3×3×3 k-mesh, spin-polarised): from 86 s (2 steps) to 3.0 min (5 steps) on 16 vCPUs (AMD EPYC), summing to 12 min.", "r²SCAN+rVV10 single point with band energies, 3 runs (72 atoms, 3×3×3 k-mesh, bands at 34 k-points, spin-polarised): 2.3 to 2.5 min each on 16 vCPUs (AMD EPYC), summing to 7.1 min.", "Together these used 5.1 vCPU-hours."]}}